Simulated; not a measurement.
{"formula": "In2Sn", "space_group": "Fm-3m", "property": "Mössbauer parameters", "of": {"nucleus": "119Sn"}, "method": {"name": "r²SCAN", "program": "dft", "known_error": "In our tests its isomer shifts missed 27 measured ones by 0.12 mm/s on average, and its splittings were typically a quarter off, and too large for tin(II)."}, "notes": ["The parameters are for atoms at rest. Velocities are for the γ ray of 23.87 keV.", "The isomer shift is against CaSnO₃ or SnO₂, from the density at the nucleus by a straight line that is fitted to the measured shifts of 27 sites. How well it ranks similar crystals hasn't been tested.", "The values leave out spin–orbit coupling.", "The remaining notes are on the crystal's structure and ground state.", "r²SCAN puts grey tin, the reference for Sn, about 0.1 eV per atom too far below white tin, the metal (against the real difference in Mehl et al., arXiv:2010.07168). So a metal's formation energy can be about 0.1 eV too high for each Sn atom, as our fit to measured intermetallics also finds, with a wide scatter. That changes its energy above the hull only where elemental Sn is a competing phase."], "values": {"sites": {"Sn": {"isomer_shift_mm_per_s": 2.3, "quadrupole_splitting_mm_per_s": 0}}}, "structure": {"cell": {"a": 7.176}, "sites": [["In", "8c", 0.25, 0.25, 0.25], ["Sn", "4a", 0, 0, 0]], "relaxed_in": "r²SCAN", "starting_structure": "a calculated one from the Open Quantum Materials Database"}, "ground_state": {"method": "r²SCAN", "program": "dft", "energy_above_hull_meV_per_atom": 55, "magnetic_order": "none"}, "notes_on_the_results": {"notes": ["By Löwdin's projections, Sn's valence shell holds 1.37 s and 2.66 p electrons. These counts move charge from anions to cations, so they compare only between sites with like neighbours, and to about 0.03 electron. In a few test crystals an s electron was worth about +3.6 mm/s of shift, and a p electron −0.4."]}, "run_times": {"this_property": ["r²SCAN single point with electric field gradients, 2 runs (3 atoms): 9 s (16×16×16 k-mesh) and 17 s (22×22×22 k-mesh) on 4 vCPUs (Intel Xeon).", "r²SCAN single point (3 atoms, 13×13×13 k-mesh): 8 s on 4 vCPUs (Intel Xeon).", "Together these used 2.3 vCPU-minutes."]}}